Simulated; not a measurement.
{"formula": "Ag5SbS4", "space_group": "Cmc2_1", "property": "point defect", "of": {"defect": "Sr on Ag's site", "site": ["Ag", "8b", 0.1927, 0.0592, 0.3485]}, "method": {"name": "r²SCAN supercell at one k-point, searched from several starting structures in PBEsol, corrected for its size, and set against HSE06's band edges", "program": "VASP 6.6.1, with our DFT code for the band edges and the permittivity, and pydefect 0.10.1 for the correction"}, "notes": ["The band edges are HSE06's, by our DFT code, 1.6 eV apart. Aligned by the mean electrostatic potential, HSE06's valence-band top lies 0.45 eV below r²SCAN's, and its conduction-band bottom 0.11 eV above r²SCAN's, whose gap is 1.00 eV with the supercell's settings. These values leave out spin–orbit coupling, which narrows the ground state's gap by 0.03 eV. Unless it is said below, a deep level stays put while those edges move, so its depth changes by that edge's shift.", "Only the nearest neighbours are listed, so longer bonds may be left out.", "The remaining notes are on the crystal's structure and ground state.", "r²SCAN puts Cu's and Ag's filled d levels too high, so such a compound's gap is typically 0.6 to 1.1 eV too narrow, and can close."], "caution": "Some of these results are doubtful; see the notes after them.", "structure": {"cell": {"a": 7.79, "b": 12.387, "c": 8.811}, "sites": [["Ag", "4a", 0, 0.1426, 0], ["Ag", "8b", 0.1927, 0.0592, 0.3485], ["Ag", "8b", 0.1845, 0.3776, 0.161], ["Sb", "4a", 0, 0.3267, 0.5645], ["S", "4a", 0, 0.0254, 0.6522], ["S", "4a", 0, 0.4843, 0.9713], ["S", "8b", 0.2318, 0.2659, 0.3974]], "relaxed_in": "r²SCAN", "starting_structure": "a measured one from the Crystallography Open Database"}, "values": {"stable_charges": null, "transition_levels": null, "formation_energy_with_fermi_level_at_valence_band_top_eV": null, "formation_energy_with_fermi_level_in_mid_gap_eV": null}, "ground_state": {"method": "r²SCAN", "program": "our DFT code", "energy_above_hull_meV_per_atom": 8, "magnetic_order": "none"}, "notes_on_the_results": {"notes": ["Charges from +1 to −1 were calculated, in a supercell of 60 atoms whose images lie 11.5 Å apart. There, at one mean-value k-point, away from Γ, VASP relaxed twelve defect structures with PBEsol, and then, with r²SCAN, the best at each charge that the defect held. A relaxation stops, often at its first step in the second functional, once it is predicted to gain under 4 meV more in the first or 8 meV in the second, and that gain is counted. One that runs out of steps may have up to 50 meV left. The size correction (after Kumagai and Oba) uses a static permittivity taken as 15.2 to 19.0 by axis. In our DFT code's perturbation theory with r²SCAN a polar vibration is too near zero in frequency to fix the permittivity, and that vibration is taken as real and very soft. Of two sites it is on the one that is lowest at a charge of +1, by 0.17 eV in PBEsol. Its other charges were started only there, and on another site its levels may differ.", "The defect's levels aren't settled, since at a charge of 0 and −1 the whole cell rearranged. Started from the same rearrangement, the perfect supercell gains nothing that matters in PBEsol, so the rearrangement is the defect's own, and reaches too far for this cell.", "The study goes on without counting those runs of the defect, so none of the numbers below is settled. That leaves no calculated state at a charge of 0 and −1, though one there may be stable. It may lie far lower, so any formation energy below may be far too high, and any charge beyond those that were calculated is a guess. As the Fermi level rises through the gap, the defect's charge goes from +1 to 0. (+1/0) isn't settled: at a charge of 0, a state that holds its electron may be missing. It isn't known whether the defect can turn negative.", "At a charge of +1, it has 5 S at 2.81 to 3.19 Å and 4 Ag at 3.34 to 3.41 Å, where Ag had 4 S at 2.52 to 3.10 Å and 4 Ag at 2.95 to 3.21 Å, and lies 0.4 Å off the site.", "Formation energy, not settled: 0.99 eV with the Fermi level in mid-gap (0.21 eV at the valence-band top and 1.76 eV or less at the conduction-band bottom), under the conditions of growth that favour the defect most, with chemical potentials, counted from the elements at 0 K, of −4.55 eV for Sr and 0.00 eV for Ag, in equilibrium with elemental Ag, solid Ag₂S from the Materials Project and solid SrS from the Materials Project. These energies put the crystal 8 meV per atom above its competing phases of other formulas, which is within the functional's error, so it is taken as level with them, which narrows the chemical potentials' range or fixes them.", "At a charge of 0 and −1 at least one starting structure didn't settle, or rearranged the whole cell, and is left out. It didn't settle on every site, so a lower one may have been missed.", "These further numbers aren't settled. States at a charge of 0 and −1 aren't counted, since the whole cell rearranged. If they are counted, then by r²SCAN's own states, at +1, 0 and −1, (+1/−1) lies 0.22 eV below the conduction-band bottom, (+1/0) lies 0.08 eV inside the conduction band and the uncounted state at a charge of 0 misses being stable by 0.31 eV."], "on_the_method": {"known_error": "Twenty donors' levels were 0.15 eV from measured ones on average, but the seven deeper than 0.1 eV were 0.4 off and the worst 1.4; formation energies were 0.5 eV off for Schottky and Frenkel pairs, nearly all in halides, and a like calculation of neutral oxygen vacancies was 0.8 eV off."}}, "run_times": {"this_property": ["Our DFT code, r²SCAN single point (20 atoms, 36 k-points): 21 s on 4 vCPUs (AMD EPYC).", "Our DFT code, HSE06 single point with band energies (20 atoms, 45 k-points, bands at 1 k-point): 5.5 min on 16 vCPUs (AMD EPYC).", "Our DFT code, r²SCAN single point with band energies (20 atoms, 48 k-points, bands at 4 k-points): 32 s on 4 vCPUs (AMD EPYC).", "Our DFT code, r²SCAN DFPT Γ-point phonons, permittivity and Born charges with their ground state (20 atoms, 60 k-points, further k-points of its own for the field's response): 5.0 min on 16 vCPUs (AMD EPYC).", "Our DFT code, r²SCAN DFPT Γ-point phonons with their ground state (20 atoms, 240 k-points): 7.7 min on 16 vCPUs (AMD EPYC).", "pydefect, finite-size charge corrections, 12 runs: 2 to 3 s each on 4 vCPUs, summing to 25 s.", "Its runs, timed or not, include those on the perfect crystal, and any on an element, but not those behind its hull of competing phases."]}}